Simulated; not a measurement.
{"title": "Alkene elimination, on α-cristobalite SiO₂(101) with 4.9 single silanols per nm²: first W(NtBu)₂(NMe₂)₂ binds at O–H and loses NMe₂ as HNMe₂; and in this step the grafted group's NtBu loses an alkene", "sort": "alkene elimination", "process": "Steps of this sort occur in a precursor's thermal decomposition, as in chemical vapour deposition. These molecules and this surface are one of many combinations that were calculated for comparison, and need not be a working process.", "equation": "O–W(NtBu)₂(NMe₂)* → O–W(NtBu)(NMe₂)(NH)* + Me₂C=CH₂", "notation": "A star marks what is bound to the surface. The atoms before a grafted atom count the surface's hydrogens that its ligands have taken, and it may be bonded to more. NtBu is tert-butylimido and NMe₂ is dimethylamido.", "surface": "α-cristobalite SiO₂(101) with 4.9 single silanols per nm², carrying the product of O–H* + W(NtBu)₂(NMe₂)₂ → O–W(NtBu)₂(NMe₂)* + HNMe₂. Its W atom is bonded to one O of the face's own", "molecules": ["W(NtBu)₂(NMe₂)₂, bis(tert-butylimido)bis(dimethylamido)tungsten (BTBMW)"], "series": [{"series": "on α-cristobalite SiO₂(101) with 4.9 single silanols per nm²: first M(NtBu)₂(NMe₂)₂ binds at O–H and loses NMe₂ as HNMe₂; and in this step the grafted group's NtBu loses an alkene", "what_changes": "the central atom M", "here": "W"}], "method": {"slab": "The slab was cut from the bulk crystal, with two sheets of tetrahedra. Its lowest layers are held at the bulk's places, and their cut bonds are capped with H. Its top was annealed with the learned potential PET-MAD-S 1.6, and r²SCAN+rVV10 then chose among several forms. The cell has r²SCAN+rVV10's own lattice constants. For this record DFT relaxed all but the 40 held atoms of the slab's 149 (WSi₃₂C₁₀H₃₉N₃O₆₄), in a periodic cell of 12.86 by 12.86 Å at 99° (1.63 nm²) that is 27.5 Å high. Any DFT that went into making the slab beforehand, as for its lattice constants, was done in our DFT code, another plane-wave PAW code.", "dft": "Plane-wave PAW DFT in VASP 6.6.1, with a cutoff of 500 eV, the Γ point alone, Gaussian smearing of 0.01 eV and a dipole correction. Each gas is one molecule in a box, at the same cutoff. The PAW datasets are VASP's C_GW_new, H_GW, N_GW_new, O_GW_new, Si and W_sv_GW, whose projectors are applied in real space on slabs. Structures were converged on r²SCAN+rVV10's own forces, to 0.03 eV/Å unless a doubt says otherwise, by our optimiser, in which a learned potential only chooses the next point. Each energy is then a single point from a fresh start, with its total moment held at a whole number. Where a closed shell on a slab had orbitals that polarise easily, or a narrow gap, a start with opposed moments was tried too, and a triplet if that won, if the gap was narrow or, in r²SCAN+rVV10, if one atom had filled and empty levels close together. A molecule with a small gap was tried at other total moments. Other methods began from r²SCAN+rVV10's moments, and on a slab kept an open shell's total. The lowest state is given, and that search can miss a lower one. The values in HSE06-D3(BJ), rev-vdW-DF2 and RPBE are such single points on r²SCAN+rVV10's structures, and not those methods' own minima or saddles. RPBE has no dispersion term, so can put a state that dispersion binds, as it does a large adsorbed molecule, far too high. The values on a finer k-mesh are single points on the same structures. Short launches in RPBE start each run, seed its spins, and print the charges of r²SCAN+rVV10's orbitals, which they then hold still. Their energies and forces, of which VASP can warn, aren't used.", "search": "Paths were searched with the potential PET-MAD (PET-MAD-S 1.6, learned from r²SCAN without spin), with D3(BJ) added. From 4 choices of reacting atoms it relaxed 239 poses with the bonds half made, tried to climb from 39 of them to saddles, and drove the bonds from 20 other starts, and found 32 paths, repeats included. The choices were of these sorts: through a ring of four atoms; with the hydrogen passed on by an OH bonded to one Si. A second learned potential made 162 further searches for saddles. The path that is given began as the second potential's proposal. 10 of the lowest paths were then tried in DFT. The record gives one that runs downhill from the gas if there is one, and otherwise the lowest, preferring those without side reactions. Each saddle has a negative curvature in DFT, and was followed down on both sides. A lower path, or another reaction altogether, may exist.", "zero_point_terms": "They are harmonic, from the vibrations of 18 atoms at and around the reacting bonds, with all the others held. Each is for r²SCAN+rVV10's own states, and needn't suit a method whose value is between others. DFT's are from central differences of 0.03 Å, which soften the turning of an X–H, so that a free H₂'s or HF's reads up to about 200i cm⁻¹. "}, "known_errors": ["This sort of step hasn't been checked against measurements. Where 17 of our saddles' energies from the gas were set against experiments, mostly for small molecules on silicon and metals, r²SCAN+rVV10 was off by 0.38 eV on average (70% of their mean size), and too low in 16. On the same structures the error was 0.30 eV (55%) in rev-vdW-DF2, 0.28 eV (51%) in RPBE. These checks, and any counts of repeated searches, are from calculations in our DFT code, another code. On our DFT code's structures for 81 cases, VASP's barriers and energies differed from that code's by a mean 0.016 eV in r²SCAN+rVV10 (1.4% of their mean size), by 0.009 eV or less in HSE06-D3(BJ) and RPBE (under 1%), and by 0.031 eV in rev-vdW-DF2 (3%). In the 38 quickest of 64 cases that were repeated whole, r²SCAN+rVV10's values differed by a median 0.013 eV (1%). But three of those searches ended with another path or site, and had values up to fourfold, or 1.5 eV, apart.", "In 97 random steps of this kind, searched with one potential, a second search with twice the tries found a path more than 0.1 eV lower, or one with no barrier, in 16, where barriers averaged 0.9 eV. Three slower ones hadn't ended, and neither search can find a mechanism that wasn't among its routes.", "In our DFT code, a finer k-mesh moved barriers and reaction energies by under 0.01 eV on average (under 1%), and by 0.17 eV at most.", "Energies are electronic ones, extrapolated to no smearing, with no zero-point, thermal or entropy terms and no spin–orbit coupling. They hold for this slab and coverage, and the slab's size wasn't varied for this case."], "doubts": ["Some of these results are doubtful; see the notes after them."], "reacting_bonds": {"site_and_mechanism": "with the hydrogen passed on by an OH bonded to one Si", "bonds_to_form": ["O105–H118", "N117–H102"], "bonds_to_break": ["N117–C114", "C113–H118", "O105–H102"]}, "outcome": "Two saddles were found on the path.", "values": [{"quantity": "barrier", "definition": "The energy of saddle 2 less that of intermediate 1. It's the path's largest rise from a minimum to a later saddle. In RPBE, another of the path's saddles or minima gives a larger value, which is the one given.", "eV": {"r²SCAN+rVV10": 2.33, "HSE06-D3(BJ)": 2.49, "rev-vdW-DF2": 2.24, "RPBE": 2.37, "r²SCAN+rVV10 on a finer k-mesh": 2.33}, "agreement": "The slab's 3 methods with dispersion span 0.25 eV, or 11% of r²SCAN+rVV10's value.", "zero_point_term_to_add_eV": {"r²SCAN+rVV10": -0.25}}, {"quantity": "reverse barrier", "definition": "The energy of saddle 2 less that of the path's end. It's the largest such rise on the way back from the path's end.", "eV": {"r²SCAN+rVV10": 1.18, "HSE06-D3(BJ)": 1.52, "rev-vdW-DF2": 1.15, "RPBE": 1.7, "r²SCAN+rVV10 on a finer k-mesh": 1.18}, "agreement": "The slab's 3 methods with dispersion span 0.37 eV, or 31% of r²SCAN+rVV10's value.", "zero_point_term_to_add_eV": {"r²SCAN+rVV10": -0.11}}, {"quantity": "reaction energy", "definition": "The energy of the products apart less that of the surface before the step. It's negative where the step releases energy. The surface after was relaxed from this path's end, and may not be in its lowest form.", "eV": {"r²SCAN+rVV10": 1.37, "HSE06-D3(BJ)": 1.4, "rev-vdW-DF2": 1.3, "RPBE": 0.47, "r²SCAN+rVV10 on a finer k-mesh": 1.37}, "agreement": "The slab's 3 methods with dispersion agree on the sign, and span 0.10 eV, or 7% of r²SCAN+rVV10's value. RPBE, without dispersion, has the same sign as r²SCAN+rVV10.", "zero_point_term_to_add_eV": {"r²SCAN+rVV10": -0.14}}, {"quantity": "reaction energy to the lowest product found", "definition": "The same equation's energy, to the lowest product of a separate search over sites and conformers, which a learned potential proposed and DFT relaxed. No path to that product was calculated. This case's series take this value. Its route or site, before it relaxed: with the hydrogen passed on by an OH bonded to one Si. In it O106 is bonded to H133 and Si82; H109 is bonded to N131; N131 is bonded to H109 and W112; H133 is bonded to O106.", "eV": {"r²SCAN+rVV10": 1.29, "HSE06-D3(BJ)": 1.31, "rev-vdW-DF2": 1.23, "RPBE": 0.37, "r²SCAN+rVV10 on a finer k-mesh": 1.29}, "agreement": "The slab's 3 methods with dispersion agree on the sign, and span 0.08 eV, or 6% of r²SCAN+rVV10's value. RPBE, without dispersion, has the same sign as r²SCAN+rVV10."}, {"quantity": "reaction energy before anything leaves", "definition": "The energy of the path's end less that of the surface before the step.", "eV": {"r²SCAN+rVV10": 0.81, "HSE06-D3(BJ)": 0.82, "rev-vdW-DF2": 0.78, "RPBE": 0.68, "r²SCAN+rVV10 on a finer k-mesh": 0.81}, "agreement": "The slab's 3 methods with dispersion agree on the sign, and span 0.04 eV, or 5% of r²SCAN+rVV10's value. RPBE, without dispersion, has the same sign as r²SCAN+rVV10.", "zero_point_term_to_add_eV": {"r²SCAN+rVV10": -0.11}}, {"quantity": "desorption energy of what leaves", "definition": "The energy of the products apart less that of the path's end. It includes the surface's relaxation afterwards, and no barrier to it was searched for.", "eV": {"r²SCAN+rVV10": 0.57, "HSE06-D3(BJ)": 0.58, "rev-vdW-DF2": 0.52, "RPBE": -0.2, "r²SCAN+rVV10 on a finer k-mesh": 0.57}, "agreement": "The slab's 3 methods with dispersion agree on the sign, and span 0.06 eV, or 11% of r²SCAN+rVV10's value. RPBE, without dispersion, has the opposite sign to r²SCAN+rVV10.", "zero_point_term_to_add_eV": {"r²SCAN+rVV10": -0.04}}], "rate_constants": {"about": "log₁₀ of rates in s⁻¹ over one saddle at one site, by harmonic transition-state theory. Each takes its method's energies, and r²SCAN+rVV10's quantum vibrations of the atoms that the zero-point terms cover, with those under 50 cm⁻¹ raised to that. The spread is that of the methods with dispersion. It isn't the whole error, since tunnelling, other paths, anharmonic motion and the other atoms' entropy are left out. None is given where a barrier is too low for the theory, or from a molecule that the method binds by under 3kT. They haven't been checked against measurements, and aren't rates of growth or etching.", "tables": [{"of": "From intermediate 1 over saddle 2.", "rates": [{"celsius": 100, "log10_per_second": {"r²SCAN+rVV10": -14.9, "HSE06-D3(BJ)": -17.1, "rev-vdW-DF2": -13.8, "RPBE": -15.3}, "spread_in_decades": 3.3}, {"celsius": 200, "log10_per_second": {"r²SCAN+rVV10": -8.9, "HSE06-D3(BJ)": -10.6, "rev-vdW-DF2": -7.9, "RPBE": -9.1}, "spread_in_decades": 2.7}, {"celsius": 300, "log10_per_second": {"r²SCAN+rVV10": -4.9, "HSE06-D3(BJ)": -6.3, "rev-vdW-DF2": -4.1, "RPBE": -5.1}, "spread_in_decades": 2.2}, {"celsius": 400, "log10_per_second": {"r²SCAN+rVV10": -2.1, "HSE06-D3(BJ)": -3.3, "rev-vdW-DF2": -1.4, "RPBE": -2.2}, "spread_in_decades": 1.9}]}, {"of": "Backwards from the path's end over saddle 2. The molecule can desorb instead, so this doesn't rank gases by how readily they react.", "rates": [{"celsius": 100, "log10_per_second": {"r²SCAN+rVV10": -2.9, "HSE06-D3(BJ)": -7.5, "rev-vdW-DF2": -2.5, "RPBE": null}, "spread_in_decades": 5.0}, {"celsius": 200, "log10_per_second": {"r²SCAN+rVV10": 0.1, "HSE06-D3(BJ)": -3.5, "rev-vdW-DF2": 0.4, "RPBE": null}, "spread_in_decades": 3.9}, {"celsius": 300, "log10_per_second": {"r²SCAN+rVV10": 2.0, "HSE06-D3(BJ)": -0.9, "rev-vdW-DF2": 2.3, "RPBE": null}, "spread_in_decades": 3.2}, {"celsius": 400, "log10_per_second": {"r²SCAN+rVV10": 3.4, "HSE06-D3(BJ)": 0.9, "rev-vdW-DF2": 3.7, "RPBE": null}, "spread_in_decades": 2.8}]}]}, "notes": ["Where two minima follow each other on the path, the saddle between them wasn't located. They can differ in conformation or in bonding.", "HSE06-D3(BJ)'s exact exchange is on VASP's coarser grid (PRECFOCK = Fast). "], "states": {"about": "All of these are r²SCAN+rVV10's, unless a key names another method. An atom's number is its place in the cell, and a bonded neighbour is any atom within about 1.3 times the sum of the covalent radii, which at a saddle can be a mere contact. Energies count from the surface before the step, with any arriving gas far away. An imaginary wavenumber is from DFT's curvature along a direction that the optimiser's model gave, so its size is roughly a lower limit. Stiff vibrations are the harmonic ones above 1300 cm⁻¹, of the atoms around the reacting bonds alone. A slab's gap and edges are those of the whole thin slab at its k-points, surface states and underside included, so they aren't the material's own. Where a molecule has no bound empty level, its LUMO is a state of its box. The dipole is the whole cell's, and is positive where its positive end is on top. Bader's charges are from VASP's smooth valence density, in basins that critic2 found, and in tests lay up to 0.23 e from those of our DFT code (about 6% of Si's, and 10% of H's). Bader's charges are left out where their basins were doubtful, and on a slab with covalent bonds between like atoms, where their signs can mislead. Hirshfeld's are on another scale, and are usually several times smaller. ", "in_order": [{"state": "the surface before the step", "is": "a minimum", "energy_eV": 0.0, "lengths_Å": {"O105–H118": 6.35, "N117–H102": 3.3, "N117–C114": 1.44, "C113–H118": 1.09, "O105–H102": 0.96}, "bonded_neighbours_Å": {"H102": "O105 0.96", "O105": "H102 0.96, Si81 1.62", "C113": "H118 1.09, H119 1.09, H120 1.09, C114 1.53", "C114": "N117 1.44, C116 1.53, C113 1.53, C115 1.53", "N117": "C114 1.44, W112 1.75", "H118": "C113 1.09"}, "bader_charges_e": {"H102": 0.68, "O105": -1.49, "C113": 0.06, "C114": 0.49, "N117": -1.24, "H118": 0.02}, "hirshfeld_charges_e": {"H102": 0.15, "O105": -0.28, "C113": -0.11, "C114": 0.07, "N117": -0.28, "H118": 0.04}, "gap_eV": {"r²SCAN+rVV10": 4.19, "HSE06-D3(BJ)": 5.08}, "band_edges_from_the_vacuum_eV": {"r²SCAN+rVV10": {"highest_filled": -5.58, "lowest_empty": -1.39}, "HSE06-D3(BJ)": {"highest_filled": -6.15, "lowest_empty": -1.07}}, "dipole_e_Å": 0.42}, {"state": "the path's start", "is": "a minimum", "energy_eV": 0.0, "lengths_Å": {"O105–H118": 3.11, "N117–H102": 3.3, "N117–C114": 1.44, "C113–H118": 1.09, "O105–H102": 0.96}}, {"state": "saddle 1", "is": "a saddle", "energy_eV": 0.7, "lengths_Å": {"O105–H118": 3.44, "N117–H102": 1.35, "N117–C114": 1.46, "C113–H118": 1.09, "O105–H102": 1.17}, "angles_deg": {"C113–H118–O105": 98, "H102–O105–H118": 32, "C114–N117–H102": 123, "O105–H102–N117": 145}, "imaginary_wavenumber_per_cm": 1099, "bonded_neighbours_Å": {"H102": "O105 1.17, N117 1.35", "O105": "H102 1.17, Si81 1.59, W112 2.47", "C113": "H118 1.09, H120 1.09, H119 1.09, C114 1.53", "C114": "N117 1.46, C115 1.53, C113 1.53, C116 1.53", "N117": "H102 1.35, C114 1.46, W112 1.83", "H118": "C113 1.09"}, "bader_charges_e": {"H102": 0.61, "O105": -1.51, "C113": 0.02, "C114": 0.45, "N117": -1.28, "H118": 0.0}, "hirshfeld_charges_e": {"H102": 0.08, "O105": -0.33, "C113": -0.11, "C114": 0.07, "N117": -0.27, "H118": 0.04}, "gap_eV": {"r²SCAN+rVV10": 3.76, "HSE06-D3(BJ)": 4.68}, "dipole_e_Å": 0.74, "other_bonds_since_the_reactants": "O105–W112 formed"}, {"state": "intermediate 1", "is": "a minimum", "energy_eV": -0.34, "lengths_Å": {"O105–H118": 4.26, "N117–H102": 1.02, "N117–C114": 1.48, "C113–H118": 1.09, "O105–H102": 2.16}, "bonded_neighbours_Å": {"H102": "N117 1.02", "O105": "Si81 1.60, W112 2.02", "C113": "H120 1.09, H119 1.09, H118 1.09, C114 1.53", "C114": "N117 1.48, C115 1.52, C116 1.53, C113 1.53", "N117": "H102 1.02, C114 1.48, W112 1.95", "H118": "C113 1.09"}, "bader_charges_e": {"H102": 0.46, "O105": -1.46, "C113": 0.12, "C114": 0.42, "N117": -1.28, "H118": -0.09}, "hirshfeld_charges_e": {"H102": 0.09, "O105": -0.38, "C113": -0.11, "C114": 0.07, "N117": -0.26, "H118": 0.04}, "gap_eV": {"r²SCAN+rVV10": 3.27, "HSE06-D3(BJ)": 4.2}, "dipole_e_Å": 0.76, "other_bonds_since_the_reactants": "O105–W112 formed"}, {"state": "intermediate 2", "is": "a minimum", "energy_eV": -0.18, "lengths_Å": {"O105–H118": 2.51, "N117–H102": 1.02, "N117–C114": 1.49, "C113–H118": 1.09, "O105–H102": 3.65}, "other_bonds_since_the_reactants": "O105–W112 formed"}, {"state": "saddle 2", "is": "a saddle", "energy_eV": 1.99, "lengths_Å": {"O105–H118": 1.38, "N117–H102": 1.01, "N117–C114": 2.59, "C113–H118": 1.26, "O105–H102": 3.69}, "angles_deg": {"C113–H118–O105": 173, "H102–O105–H118": 66, "C114–N117–H102": 90, "O105–H102–N117": 9}, "imaginary_wavenumber_per_cm": 589, "bonded_neighbours_Å": {"H102": "N117 1.01", "O105": "Si81 1.62, W112 2.21", "C113": "H119 1.09, H120 1.09, H118 1.26, C114 1.40", "C114": "C113 1.40, C116 1.48, C115 1.48", "N117": "H102 1.01, W112 1.81", "H118": "C113 1.26"}, "bader_charges_e": {"H102": 0.43, "O105": -1.43, "C113": -0.06, "C114": -0.07, "N117": -1.26, "H118": 0.39}, "hirshfeld_charges_e": {"H102": 0.09, "O105": -0.32, "C113": -0.12, "C114": 0.14, "N117": -0.39, "H118": 0.07}, "gap_eV": {"r²SCAN+rVV10": 2.47, "HSE06-D3(BJ)": 3.25}, "dipole_e_Å": 0.89, "other_bonds_since_the_reactants": "O105–W112 formed"}, {"state": "the path's end", "is": "a minimum", "energy_eV": 0.81, "lengths_Å": {"O105–H118": 0.97, "N117–H102": 1.01, "N117–C114": 5.64, "C113–H118": 2.29, "O105–H102": 4.14}, "bonded_neighbours_Å": {"H102": "N117 1.01", "O105": "H118 0.97, Si81 1.63", "C113": "H119 1.09, H120 1.09, C114 1.34", "C114": "C113 1.34, C115 1.50, C116 1.50", "N117": "H102 1.01, W112 1.75", "H118": "O105 0.97"}, "hirshfeld_charges_e": {"H102": 0.12, "O105": -0.28, "C113": -0.1, "C114": 0.03, "N117": -0.38, "H118": 0.14}, "gap_eV": {"r²SCAN+rVV10": 4.26, "HSE06-D3(BJ)": 5.16}, "dipole_e_Å": 0.57}, {"state": "the surface after the step", "is": "a minimum", "lengths_Å": {"O105–H118": 0.96, "N117–H102": 1.01, "O105–H102": 3.99}, "stiff_vibrations_per_cm": [3618, 3831], "bonded_neighbours_Å": {"H102": "N117 1.01", "O105": "H118 0.96, Si81 1.63", "N117": "H102 1.01, W112 1.75", "H118": "O105 0.96"}, "bader_charges_e": {"H102": 0.47, "O105": -1.48, "N117": -1.26, "H118": 0.68}, "hirshfeld_charges_e": {"H102": 0.12, "O105": -0.28, "N117": -0.38, "H118": 0.18}, "gap_eV": {"r²SCAN+rVV10": 4.3, "HSE06-D3(BJ)": 5.2}, "band_edges_from_the_vacuum_eV": {"r²SCAN+rVV10": {"highest_filled": -5.72, "lowest_empty": -1.42}, "HSE06-D3(BJ)": {"highest_filled": -6.31, "lowest_empty": -1.11}}, "dipole_e_Å": 0.47}, {"state": "the leaving gas", "is": "a molecule of C₄H₈", "bonded_neighbours_Å": {"C113": "H119 1.08, H120 1.09, C114 1.33", "C114": "C113 1.33, C116 1.50, C115 1.50"}, "hirshfeld_charges_e": {"C113": -0.12, "C114": 0.02}, "homo_lumo_gap_eV": {"r²SCAN+rVV10": 5.78, "HSE06-D3(BJ)": 6.17}}]}, "structures": {"about": "Positions in Å of the reacting groups and the atoms that hold them, with the vacuum along +z. The slab is periodic in its plane, so two bonded atoms may be printed a cell apart. The minima and saddles are r²SCAN+rVV10's.", "the path's start": "Si81 5.07 12.24 12.78; H102 4.56 10.69 14.31; O105 4.97 11.56 14.25; W112 1.31 11.57 15.62; C113 4.03 9.10 17.26; C114 2.53 8.96 16.98; C115 1.77 8.75 18.30; C116 2.28 7.78 16.03; N117 2.03 10.16 16.36; H118 4.57 9.28 16.34; H119 4.42 8.18 17.71; H120 4.22 9.93 17.95; H121 0.70 8.63 18.10; H122 2.12 7.84 18.80; H123 1.91 9.60 18.96; H124 2.84 7.93 15.10; H125 1.22 7.70 15.79; H126 2.62 6.85 16.49", "saddle 1": "Si81 4.99 12.30 12.80; H102 4.49 10.92 15.08; O105 4.58 11.70 14.22; W112 2.45 11.66 15.48; C113 5.74 9.63 17.12; C114 4.21 9.58 17.13; C115 3.69 10.03 18.50; C116 3.73 8.16 16.83; N117 3.72 10.49 16.10; H118 6.13 9.32 16.15; H119 6.15 8.96 17.89; H120 6.10 10.65 17.32; H121 2.59 10.03 18.50; H122 4.03 9.34 19.28; H123 4.04 11.03 18.74; H124 4.05 7.85 15.83; H125 2.64 8.10 16.89; H126 4.14 7.46 17.57", "saddle 2": "Si81 4.99 12.26 12.82; H102 3.47 10.15 17.44; O105 4.58 11.61 14.24; W112 2.74 11.74 15.46; C113 6.65 10.79 15.65; C114 6.17 10.13 16.79; C115 6.21 10.77 18.12; C116 5.93 8.67 16.76; N117 3.65 10.65 16.58; H118 5.61 11.16 15.04; H119 7.06 10.14 14.88; H120 7.18 11.73 15.81; H121 5.41 10.43 18.77; H122 7.16 10.45 18.59; H123 6.22 11.85 18.07; H124 5.66 8.30 15.77; H125 5.18 8.36 17.49; H126 6.88 8.19 17.04", "the path's end": "Si81 5.10 12.23 12.78; H102 2.62 9.45 16.95; O105 4.97 11.52 14.24; W112 1.36 11.50 15.62; C113 7.94 12.01 15.31; C114 7.58 11.50 16.49; C115 7.70 12.29 17.76; C116 7.05 10.10 16.64; N117 2.10 10.13 16.43; H118 5.73 11.66 14.83; H119 7.90 11.42 14.40; H120 8.32 13.02 15.21; H121 6.74 12.32 18.29; H122 8.41 11.80 18.43; H123 8.03 13.31 17.57; H124 6.98 9.59 15.68; H125 6.06 10.12 17.11; H126 7.70 9.52 17.29"}, "notes_on_the_results": {"doubts": ["The barrier counts from intermediate 1, in which a bond has already changed, and which lies 0.34 eV below the surface from which the reaction energy counts."]}, "run_times": ["search for the lowest product with the learned potential PET-MAD and D3(BJ), 2 runs (149 to 159 atoms): 700 to 1,139 s each on 16 vCPUs (AMD EPYC, Intel Xeon).", "first guesses at the step's saddles with the learned potential PET-MAD and D3(BJ), 2 runs (149 to 159 atoms): 493 to 1,074 s each on 16 vCPUs (AMD EPYC, Intel Xeon).", "relaxations with a learned potential, and not DFT, 2 runs (137 to 149 atoms): 38 to 53 s each on one shared H100.", "checks of the proposed structures with the learned potential PET-MAD and D3(BJ), 3 runs (149 to 159 atoms): 100 to 447 s each on 8 vCPUs (AMD EPYC, Intel Xeon).", "r²SCAN+rVV10 relaxation in VASP, with the learned potential PET-MAD choosing the steps (112 atoms): 765 s on 16 vCPUs (AMD EPYC).", "r²SCAN+rVV10 single point in VASP, after a rough start in RPBE, 24 runs (112 to 149 atoms): 283 to 2,079 s each on 32 vCPUs (AMD EPYC, Intel Xeon).", "r²SCAN+rVV10 relaxation of a molecule in VASP, with the learned potential PET-MAD choosing the steps, 4 runs (12 to 47 atoms): 106 to 4,562 s each on 8 vCPUs (AMD EPYC).", "r²SCAN+rVV10 single point of a molecule in VASP, after a rough start in RPBE, 3 runs (12 to 47 atoms): 54 to 547 s each on 8 vCPUs (AMD EPYC).", "r²SCAN+rVV10 relaxation in VASP, with the learned potential PET-MAD choosing the steps, 10 runs (137 to 149 atoms): 616 to 1,668 s each on 32 vCPUs (AMD EPYC, Intel Xeon).", "search for the step's paths with the learned potential PET-MAD and D3(BJ) (149 atoms): 8,782 s on 16 vCPUs (Intel Xeon).", "searches for saddles and their ends with a learned potential, and not DFT, 3 runs (149 atoms): 33 to 216 s each on one shared H100.", "turning groups about their bonds, with no energies: 3 s on 4 vCPUs (Intel Xeon).", "r²SCAN+rVV10 search for saddles and their ends in VASP, with the learned potential PET-MAD choosing the steps (149 atoms): 37,991 s on 32 vCPUs (AMD EPYC).", "rev-vdW-DF2 single point in VASP, after a rough start in RPBE, 7 runs (137 to 149 atoms): 620 to 979 s each on 16 vCPUs (AMD EPYC, Intel Xeon).", "RPBE single point in VASP, after a rough start in RPBE, 7 runs (137 to 149 atoms): 485 to 697 s each on 16 vCPUs (AMD EPYC, Intel Xeon).", "HSE06-D3(BJ) single point in VASP, after a rough start in RPBE, 7 runs (137 to 149 atoms): 2,090 to 3,706 s each on 32 vCPUs (AMD EPYC, Intel Xeon).", "rev-vdW-DF2 single point of a molecule in VASP, after a rough start in RPBE (12 atoms): 46 s on 8 vCPUs (AMD EPYC).", "RPBE single point of a molecule in VASP, after a rough start in RPBE (12 atoms): 23 s on 8 vCPUs (AMD EPYC).", "HSE06-D3(BJ) single point of a molecule in VASP, after a rough start in RPBE (12 atoms): 41 s on 8 vCPUs (AMD EPYC).", "r²SCAN+rVV10 force constants by finite differences in VASP, 6 runs (137 to 149 atoms): 3,845 to 12,978 s each on 32 vCPUs (AMD EPYC, Intel Xeon).", "r²SCAN+rVV10 force constants by finite differences in VASP (12 atoms): 1,831 s on 8 vCPUs (AMD EPYC)."]}